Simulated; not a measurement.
{"formula": "Nb5Te4", "space_group": "I4/m", "property": "pair of antisites", "of": {"defect": "Nb and Te on each other's sites", "ends_as": "another defect, in which an exchanged atom lies far from the site that it was given", "charge": 0}, "method": {"name": "r²SCAN supercell, relaxed in a fixed cell", "program": "dft", "known_error": "It wasn't checked against measurement; in seven tests a larger cell changed it by up to 0.34 eV, and may change it by more where the two atoms aren't neighbours or leave their sites."}, "notes": ["Two nearby atoms of unlike elements, from among Nb and Te, were exchanged in a supercell of 54 atoms that repeats every 10.4 Å, and all atoms were relaxed in the fixed cell.", "An element's sites are numbered in the order in which the structure lists them.", "The values leave out spin–orbit coupling.", "The remaining notes are on the crystal's structure and ground state.", "A real form can lie above another if it is made at high pressure or temperature. DFT can also misrank two forms, as r²SCAN puts rutile above anatase, and hcp Co above bcc."], "structure": {"cell": {"a": 10.377, "c": 3.709}, "sites": [["Nb", "2a", 0, 0, 0], ["Nb", "8h", 0.3131, 0.382, 0], ["Te", "8h", 0.0624, 0.2844, 0]], "relaxed_in": "r²SCAN", "starting_structure": "a measured one from the Crystallography Open Database"}, "values": {"energy_to_exchange_two_nearby_atoms_eV": 2.74}, "ground_state": {"method": "r²SCAN", "program": "dft", "energy_above_hull_meV_per_atom": 17, "magnetic_order": "none"}, "notes_on_the_results": {"notes": ["The cheapest pair is Nb2–Te (2.84 Å), whose exchange takes 2.74 eV.", "The exchanged Te ends 1.4 Å from the site that it was given, so the energy is that of what the swap turns into, and not of a plain pair of antisites. The distances that shorten by 0.4 Å or more, to under 3.6 Å, are 1 Nb–Te from 3.71 to 2.73 Å, 1 Nb–Te from 3.24 to 2.74 Å, 1 Nb–Te from 3.56 to 2.81 Å and 3 Nb–Te from 3.76 to 2.89 Å. Besides, 1 Te and 1 Nb move by 1.3 to 1.4 Å.", "A learned potential (PET-OMat) finds that Nb2–Te (2.84 Å) goes back, so DFT started that pair from the undistorted crystal. Also relaxed: Nb2–Te (2.82 Å), 0.50 eV higher; Nb1–Te (3.02 Å), 1.41 eV higher. A further pair was relaxed only with that potential, which puts Nb2–Te (2.79 Å) higher, though it can misrank them.", "The remaining notes are on the crystal's structure and ground state.", "The crystal lies 17 meV per atom above another structure of this formula, one from the Materials Project in space group I4/m too, with much the same sites but 8% larger in volume."]}, "run_times": {"this_property": ["The learned potential PET-OMat, relaxations of a supercell with an antisite pair (54 atoms, 4 defect positions): 51 s on 16 vCPUs (AMD EPYC).", "r²SCAN relaxation in a fixed cell, 4 runs (54 atoms, 3×3×3 k-mesh): from 2.0 min (6 steps) to 4.2 min (12 steps) on 16 vCPUs (AMD EPYC), summing to 12 min.", "r²SCAN single point, 8 runs: from 9 s (9 atoms, 768 k-points) to 4.3 min (54 atoms, 128 k-points) on 16 vCPUs (AMD EPYC), summing to 25 min.", "r²SCAN single point (9 atoms, 162 k-points): 10 s on 4 vCPUs (AMD EPYC).", "Together these used 10 vCPU-hours.", "Its runs, timed or not, include those on the perfect crystal."]}}